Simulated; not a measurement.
{"formula": "BaPdZnSn2", "space_group": "I-4m2", "property": "orbital make-up of the electronic states", "method": {"name": "r²SCAN, with Löwdin's projections of the states", "program": "our DFT code", "known_error": "In our tests on 61 crystals, our DFT code and VASP agreed within 0.05 eV on a centre and 1 point on a share nine times in ten, but another choice of orbitals often changes a share by 10 to 60% of itself, and typically moves a centre by 0.1 eV, or by 0.3 for an early metal's d and 0.7 for a metal's p."}, "notes": ["Our DFT code projects the states on free atoms' orbitals, made orthogonal by Löwdin's method, and our own script averages over energy, so counts and shares are approximate.", "A shell's centre is the mean energy of the middle 80% of its filled states, over all its element's atoms, and its marks are the means around their 10% and 90% points. Its count includes its share of the bonds, so a formally empty shell has one too.", "In our tests against measurement (in arXiv:1505.05245 and arXiv:2007.11150), r²SCAN put the d states of Zn and Cd 1.6 to 3.2 eV too high.", "Energies are from the Fermi level, and states are counted down to −12 eV, or −17 for Ba 5p, Zn 3d, Sn 5s and Sn 5p. A shell may have gaps between its marks, so its centre is a mean and needn't be a level. Weight in a distant band can pull a mark far out, and the centre too.", "Densities of states are of both spins, and are converged to about 5%, except beside narrow peaks and in dips. Those at the Fermi level are averaged over about 0.1 eV, so beside a steep edge they take in its tail.", "The rest of the states lies in shells that aren't named, such as most elements' outer s, or in no orbital, as between the atoms. Most metals' empty p shells aren't projected on, so their neighbours' counts and shares take in part of that weight.", "The empty d shell of Ba is projected on for the shares, and not for the counts.", "The d shell of Ba is wide enough to take in part of the neighbours' states, so its weight at the Fermi level can be too high.", "These states are calculated without spin–orbit coupling, which would split Ba 5p and Sn 5p."], "values": {"filled_shells": {"Ba 5p": {"electrons_per_atom": 6.0, "centre_eV": -13.6, "lower_mark_eV": -13.7, "upper_mark_eV": -13.1}, "Pd 4d": {"electrons_per_atom": 9.4, "centre_eV": -2.87, "lower_mark_eV": -3.8, "upper_mark_eV": -1.5}, "Zn 3d": {"electrons_per_atom": 10.0, "centre_eV": -7.58, "lower_mark_eV": -8.0, "upper_mark_eV": -7.2}, "Sn 5s": {"electrons_per_atom": 1.6, "centre_eV": -7.41, "lower_mark_eV": -9.0, "upper_mark_eV": -2.4}, "Sn 5p": {"electrons_per_atom": 3.4, "centre_eV": -2.46, "lower_mark_eV": -5.9, "upper_mark_eV": -0.5}}, "states_at_the_fermi_level_per_eV_per_atom": 0.37, "mean_states_per_eV_per_atom_in_ranges_from_the_fermi_level": {"−1.5 to 0 eV": 0.52, "−0.3 to 0 eV": 0.39, "0 to 0.3 eV": 0.38, "0 to 1.5 eV": 0.28}, "shares_at_the_fermi_level_percent": {"Sn 5p": 48, "Ba 5d": 23, "Pd 4d": 13, "Sn 5s": 5, "Zn 3d": 1, "the rest": 10}, "states_at_the_fermi_level_per_eV_per_atom_of_its_element": {"Ba 5d": 0.43, "Pd 4d": 0.24, "Zn 3d": 0.011, "Sn 5s": 0.045, "Sn 5p": 0.44}}, "structure": {"cell": {"a": 4.713, "c": 11.395}, "sites": [["Ba", "2a", 0, 0, 0], ["Pd", "2c", 0, 0.5, 0.25], ["Zn", "2d", 0, 0.5, 0.75], ["Sn", "4e", 0, 0, 0.3684]], "relaxed_in": "r²SCAN", "starting_structure": "a calculated one from the Alexandria database"}, "ground_state": {"method": "r²SCAN", "program": "our DFT code", "energy_above_hull_meV_per_atom": 67, "magnetic_order": "none"}, "notes_on_the_results": {"notes": ["Within 1.5 eV of the Fermi level the density of states, per eV and atom and averaged over about 0.1 eV, is highest (0.75) at −0.60 eV. It stays above half of that from −2.12 to −0.08 eV, which reaches beyond those 1.5 eV. Within 1.5 eV of the Fermi level it is lowest (0.17) at +1.00 eV."]}, "run_times": {"this_property": ["Our DFT code, r²SCAN single point with density of states, 2 runs (5 atoms, 8×8×8 k-mesh, 15×15×15 k-mesh for the density of states): 1.8 min each on 4 vCPUs (Intel Xeon).", "Of these, the runs added for the analysis of the shells (methods run: r²SCAN) used 7.3 vCPU-minutes.", "Of these, the runs added for the analysis of the Fermi level (methods run: r²SCAN) used 7.3 vCPU-minutes.", "A calculation may also rest on runs that weren't added for it."]}}